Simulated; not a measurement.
{"film": "amorphous Y₂Si₂O₇", "guest": "Mg", "charge": "+2", "method": "Plane-wave PAW DFT in our DFT code, at Γ, in fixed periodic cells with one added atom of the guest. Many starts were proposed by a learned potential, and r²SCAN found every structure here, with a cutoff of 330 eV, coarse grids and a held total spin. Energies are single points at those structures, with a free spin and the program's search for lower electronic states, in r²SCAN, r²SCAN+rVV10 and PBEsol at 570 eV, and in HSE06 and DD-PBE0 at 510 eV. (The cutoffs are smooth, and the program's warnings quote their upper ends, 10% higher.) Another method may prefer another site, spin or path than r²SCAN's. DD-PBE0 is PBE0 with 1/ε∞ of exact exchange, here 0.32. A full shell with a wide gap was tested for a magnetic state only in r²SCAN. There is no spin–orbit coupling, and no thermal or zero-point term. A cell's highest filled and lowest empty Kohn–Sham levels are given where they lie at the guest, shifted for its images, which can put them outside the gap.", "cells": "The film is modelled by 5 periodic cells, with no surface, which were chosen from 8 for a low energy and a wide gap. They were quenched from the melt, with springs to keep hot anions from pairing: 5 by the learned potential NEP89, under 1 GPa, at a median of about 9 K/ps. The learned potential PET-MAD-S 1.6 then annealed each briefly and kept whichever of 210 or more local disturbances lowered it, and r²SCAN+rVV10 relaxed it to zero stress. This record uses 2 of them.", "check_against_measurements": "This film and charge haven't been checked. In the method's main check, which it missed, singly charged ions' barriers in SiO₂ and As₂Se₃ were about a quarter too low. Six looser comparisons were from 56% too low to 31% too high, and four disputed or doubtful measurements were missed by factors of 2 to 9.", "known_errors": "Cells' barriers scatter by a median 21% of their mean. A missed chain leaves a barrier too high, and a missed site too low. Searched twice as hard from another seed, 11 barriers under 2.8 eV moved by a mean of 7% (37% at worst). Higher ones are usually too high: 11 moved by a mean of 12% (39% at worst), mostly downwards. The RPA, at r²SCAN's structures, differed from 113 full shells' barriers by a mean of 4%, and VASP's r²SCAN from 14 barriers by 1%. In cells four times as large, 9 barriers at charge +1 moved by a mean of 1.4%, and 3 other saddles weren't found again. Real films have rarer and deeper traps, and other defects, than a few small cells do.", "film_alone": {"atoms_in_a_cell": {"O": 70, "Si": 20, "Y": 20}, "density_g_per_cm3": 4.04, "r²SCAN_permittivity_at_Γ_as_a_median_of_three_cells": {"static": 10.99, "optical": 3.09}, "gap_at_Γ_eV": {"r²SCAN": 4.9, "r²SCAN+rVV10": 4.79, "PBEsol": 4.26, "HSE06": 6.02, "DD-PBE0": 7.46}}, "definitions": "A cell's barrier is the highest top on the lowest chain of hops found that takes the guest from its lowest site to a site at least 10 Å away, and counts from the lowest site. The search, in r²SCAN, pulled the guest from the low sites in many directions, ran elastic bands between some of them, converged the saddles that mattered, and relaxed to both sides of each. The other methods were run only at the first site and r²SCAN's one or two highest tops, so they can miss their own highest. It's that atom's own barrier, with no field and no other defect. The charge is the whole cell's, and the barrier has no correction for its images. The film's strain energy is that of its atoms as they stand, with the guest taken away, over the untouched film. Its lasting change compares the last site with the first, each emptied and relaxed. Two of the film's atoms count as bonded up to 0.33 Å over their covalent radii's sum, unless both are Si, Ge, B or P and they share two or more N, O or C neighbours. A bond is listed as broken or made only if their distance also changes by over 0.5 Å, and a metal's contacts with metals, Si or Ge aren't listed.", "this_charge's_mean_energy_over_the_stablest_at_mid-gap_eV": {"r²SCAN": 0.0, "HSE06": 0.0}, "mean_barrier_eV": {"r²SCAN": 3.43, "r²SCAN+rVV10": 3.43, "PBEsol": 3.06, "HSE06": 3.3, "DD-PBE0": 3.3}, "methods_spread_percent_of_r²SCAN's": 11, "methods_agree_on_the_cells'_order": true, "rates": {"about": "log₁₀ of the rate a second of such a move, from each method's mean barrier, with an assumed prefactor of 10¹³ a second, no field, and the film and the charge unchanged. An error of 0.2 eV is 1.5 powers of ten at 400 °C.", "100 °C": {"r²SCAN": -33.3, "r²SCAN+rVV10": -33.3, "PBEsol": -28.3, "HSE06": -31.6, "DD-PBE0": -31.6, "r²SCAN's_slowest_and_fastest_cells": [-39.8, -26.8]}, "400 °C": {"r²SCAN": -12.7, "r²SCAN+rVV10": -12.7, "PBEsol": -9.9, "HSE06": -11.7, "DD-PBE0": -11.7, "r²SCAN's_slowest_and_fastest_cells": [-16.2, -9.1]}}, "by_cell": {"cell 1": {"search": "9 paths that a learned potential proposed, 499 pulls (2 of them drawing together atoms of the film that had lost a bond) and 11 bands met 191 sites and 48 converged saddles, in 19,306 force calls, of which the last 7,229 gained little or nothing. It had gone on from a lower site that was found after it first ended.", "barrier_eV": {"r²SCAN": 3.91, "r²SCAN+rVV10": 3.91, "PBEsol": 3.5, "HSE06": 3.8, "DD-PBE0": 3.8}, "r²SCAN": {"lowest_site": {"film's_bonds_changed": {"broken": {"Y–O": 11, "Si–O": 1}, "made": {"Y–O": 7, "Si–O": 1}}, "neighbours_Å": "O 1.94, O 2.09, O 2.09, O 2.10, O 2.15", "guest's_Bader_charge_e": 1.76, "cell's_moment_μB": 0, "film's_strain_energy_eV": 3.0, "atoms_within_3.6_Å_of_the_guest_xyz": "O 1.89 0.26 -0.37; O -0.50 0.44 -1.98; O -0.70 -0.82 1.79; O -0.13 2.08 0.22; O 0.68 -2.03 -0.21; Si -1.65 2.58 0.03; O -2.76 1.50 0.51; Y 2.04 2.42 -0.59; Y 2.23 -0.60 -2.37; Y 2.90 -1.45 0.74; Y -1.35 -2.88 1.03; O 2.43 0.14 2.31; Si -1.18 1.73 -2.68; Si 0.41 -3.08 -1.43; Y -2.61 0.33 2.38; O 0.55 -2.20 -2.79"}, "highest_top": {"distance_from_the_lowest_site_Å": 11.0, "film's_bonds_changed_since_then": {"broken": {"Y–O": 11, "Si–O": 1}, "made": {"Y–O": 16, "Si–O": 2}}, "neighbours_Å": "O 1.86, O 1.92, O 1.92, O 2.38, Y 2.79", "guest's_Bader_charge_e": 1.74, "cell's_moment_μB": 0, "film's_strain_energy_eV": 4.64, "atoms_within_3.6_Å_of_the_guest_xyz": "O -1.82 0.32 0.20; O 0.92 -0.03 -1.68; O 0.84 0.07 1.72; O -0.09 -2.24 -0.81; O -0.91 2.09 -1.50; Y 2.50 -1.24 -0.11; Si -2.37 1.54 -0.77; Y -1.54 -1.27 -2.21; O 2.84 1.14 0.20; O 1.24 -2.67 1.25; Y -1.07 0.20 3.07; Y 1.75 2.13 1.78; O -0.59 2.37 2.38; Si 0.19 -3.42 0.28; Si 1.69 0.56 -2.98; O -2.72 0.59 -2.12"}, "hops": [{"top_eV": 1.93, "neighbours_at_the_top_Å": "O 1.94, O 2.00, O 2.02, O 2.03", "next_site_eV": 1.38, "neighbours_there_Å": "O 2.03, O 2.08, O 2.08, O 2.15, O 2.19", "guest_moves_Å": 0.4, "film's_largest_move_Å": 1.5, "lesser_sites_passed": 1}, {"top_eV": 3.05, "neighbours_at_the_top_Å": "O 1.91, O 1.95, O 2.03, O 2.23, O 2.45, O 2.57", "next_site_eV": 1.57, "neighbours_there_Å": "O 1.89, O 1.97, O 2.04, O 2.06, O 2.27, O 2.49", "guest_moves_Å": 3.8, "film's_largest_move_Å": 3.0, "lesser_sites_passed": 2}, {"top_eV": 3.78, "neighbours_at_the_top_Å": "O 1.91, O 1.93, O 1.93, O 2.02", "next_site_eV": 2.12, "neighbours_there_Å": "O 2.03, O 2.05, O 2.14, O 2.23, O 2.27, O 2.32", "guest_moves_Å": 4.6, "film's_largest_move_Å": 1.5, "lesser_sites_passed": 2}, {"top_eV": 3.49, "top_is": "the highest point of a pull or a band, as no saddle converged", "neighbours_at_the_top_Å": "O 1.96, O 1.99, O 2.15, O 2.27, O 2.45", "next_site_eV": 1.89, "neighbours_there_Å": "O 1.94, O 1.98, O 1.99, O 2.11, O 2.23", "guest_moves_Å": 2.2, "film's_largest_move_Å": 2.1, "lesser_sites_passed": 1}, {"top_eV": 3.33, "neighbours_at_the_top_Å": "O 1.91, O 1.92, O 2.01, O 2.07, O 2.32", "next_site_eV": 2.48, "neighbours_there_Å": "O 1.96, O 1.97, O 2.03, O 2.04, O 2.19", "guest_moves_Å": 3.6, "film's_largest_move_Å": 3.1, "lesser_sites_passed": 5}, {"top_eV": 3.91, "neighbours_at_the_top_Å": "O 1.86, O 1.92, O 1.92, O 2.38, Y 2.79", "next_site_eV": 3.38, "neighbours_there_Å": "O 1.91, O 2.00, O 2.07, O 2.09, O 2.27, Y 2.87", "guest_moves_Å": 3.1, "film's_largest_move_Å": 1.1, "lesser_sites_passed": 1}], "film's_bonds_changed_at_the_end": {"broken": {"Y–O": 17, "Si–O": 1}, "made": {"Y–O": 17, "Si–O": 2}}, "lasting_change_in_the_film_eV": 0.49}}, "cell 2": {"search": "5 paths that a learned potential proposed, 481 pulls (10 of them drawing together atoms of the film that had lost a bond) and 14 bands met 163 sites and 48 converged saddles, in 16,499 force calls, of which the last 7,446 gained little or nothing. It had gone on from a lower site that was found after it first ended.", "barrier_eV": {"r²SCAN": 2.95, "r²SCAN+rVV10": 2.95, "PBEsol": 2.62, "HSE06": 2.8, "DD-PBE0": 2.8}, "r²SCAN": {"lowest_site": {"film's_bonds_changed": {"broken": {"Y–O": 29, "Si–O": 1}, "made": {"Y–O": 24, "Si–O": 2}}, "neighbours_Å": "O 2.00, O 2.02, O 2.06, O 2.09, O 2.13", "guest's_Bader_charge_e": 1.77, "cell's_moment_μB": 0, "highest_filled_level": {"over_the_film's_valence_edge_eV": -0.04, "share_on_the_guest": 0.0}, "film's_strain_energy_eV": 3.0, "atoms_within_3.6_Å_of_the_guest_xyz": "O -0.21 1.94 -0.45; O 0.80 -1.02 1.54; O 1.59 -0.19 -1.30; O -1.29 -1.12 -1.21; O -1.71 0.45 1.19; O 0.30 1.92 2.16; Si 0.28 2.85 0.75; Si -1.31 1.05 2.65; Si 3.04 0.40 -0.79; O 3.02 0.50 0.81; Y -3.06 1.06 -0.49; Si 0.90 -0.80 3.14; Si -2.50 -2.18 -0.91; O -2.03 1.51 -2.39; Y -1.15 -0.34 -3.32; Y 2.87 -1.74 1.11"}, "highest_top": {"distance_from_the_lowest_site_Å": 8.5, "film's_bonds_changed_since_then": {"broken": {"Y–O": 20}, "made": {"Y–O": 19}}, "neighbours_Å": "O 1.93, O 1.93, O 2.04, O 2.55, O 2.60", "guest's_Bader_charge_e": 1.77, "cell's_moment_μB": 0, "film's_strain_energy_eV": 2.81, "atoms_within_3.6_Å_of_the_guest_xyz": "O 0.12 -1.76 -0.79; O -1.57 -0.18 1.11; O 0.65 1.90 -0.38; O -0.46 0.69 -2.41; O 1.98 0.33 -1.65; Si 0.87 1.51 -1.99; O 1.30 0.11 2.54; Si 1.00 -2.87 0.02; O -2.75 1.25 -0.65; O 2.20 -2.10 0.77; Si -3.06 0.41 0.67; O -0.73 2.55 1.73; Y -0.76 0.57 3.04; Si 0.45 3.08 0.77; Y -1.07 -1.54 -2.65; O -2.84 -1.48 -1.44"}, "hops": [{"top_eV": 1.18, "neighbours_at_the_top_Å": "O 1.89, O 1.94, O 1.96, O 2.56, O 2.65", "next_site_eV": 0.6, "neighbours_there_Å": "O 1.91, O 2.01, O 2.02, O 2.03", "guest_moves_Å": 1.7, "film's_largest_move_Å": 1.8, "lesser_sites_passed": 1}, {"top_eV": 1.38, "neighbours_at_the_top_Å": "O 1.89, O 1.99, O 2.09, O 2.10", "next_site_eV": 1.01, "neighbours_there_Å": "O 1.92, O 2.03, O 2.08, O 2.24, O 2.38", "guest_moves_Å": 1.9, "film's_largest_move_Å": 1.4, "lesser_sites_passed": 1}, {"top_eV": 1.93, "neighbours_at_the_top_Å": "O 1.88, O 1.93, O 2.16", "next_site_eV": 0.96, "neighbours_there_Å": "O 1.94, O 2.00, O 2.10, O 2.19, O 2.28", "guest_moves_Å": 3.0, "film's_largest_move_Å": 1.6}, {"top_eV": 2.6, "neighbours_at_the_top_Å": "O 2.06, O 2.08, O 2.08, O 2.10, O 2.16, O 2.37", "next_site_eV": 2.15, "neighbours_there_Å": "O 1.99, O 2.04, O 2.04, O 2.11, O 2.16, O 2.38", "guest_moves_Å": 3.1, "film's_largest_move_Å": 2.2, "lesser_sites_passed": 2}, {"top_eV": 2.95, "neighbours_at_the_top_Å": "O 1.93, O 1.93, O 2.04, O 2.55, O 2.60", "next_site_eV": 1.01, "neighbours_there_Å": "O 2.02, O 2.08, O 2.14, O 2.18, O 2.24, O 2.54", "guest_moves_Å": 2.1, "film's_largest_move_Å": 1.9}, {"top_eV": 1.86, "neighbours_at_the_top_Å": "O 1.97, O 2.00, O 2.04, O 2.06, O 2.64", "next_site_eV": 1.83, "neighbours_there_Å": "O 1.99, O 2.02, O 2.17, O 2.20, O 2.29, O 2.29", "guest_moves_Å": 2.3, "film's_largest_move_Å": 0.7}], "film's_bonds_changed_at_the_end": {"broken": {"Y–O": 16}, "made": {"Y–O": 17}}, "lasting_change_in_the_film_eV": -1.28}}}, "run_times": ["further relaxations at one charge, in r²SCAN at the searches' cutoff, in our DFT code, 2 runs (111 atoms): 61 s each on one H100.", "a stretch of the search for hops, in r²SCAN at the searches' cutoff, in our DFT code, 7 runs (111 atoms): 311 to 807 s each on one H100.", "searches for saddles and their ends with a learned potential, and not DFT, 6 runs (111 atoms): 272 to 564 s each on one shared H100.", "saddles from proposed paths, in r²SCAN at the searches' cutoff, in our DFT code, 3 runs (111 atoms): 66 to 72 s each on one H100.", "relaxations of the film with the guest taken out, in r²SCAN at the searches' cutoff, in our DFT code, 4 runs (110 atoms): 202 to 460 s each on 4 vCPUs (AMD EPYC 9755).", "single points in r²SCAN, with the search for lower states, in our DFT code, 10 runs (110 to 111 atoms): 88 to 629 s each on 8 vCPUs (AMD EPYC 9755).", "single points in r²SCAN, then r²SCAN+rVV10, then PBEsol, with the search for lower states, in our DFT code, 5 runs (111 atoms): 132 to 196 s each on 8 vCPUs (AMD EPYC 9755).", "single points in HSE06, then DD-PBE0, with the search for lower states, in our DFT code, 5 runs (111 atoms): 15 to 25 s each on one H100.", "bands that could complete a lower chain, in r²SCAN at the searches' cutoff, in our DFT code, 2 runs (111 atoms): 17 to 51 s each on one H100."]}